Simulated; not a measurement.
{"formula": "Bi24V2O41", "space_group": "P222", "property": "relaxed structure and formation energy", "method": {"name": "r²SCAN", "program": "dft", "known_error": "On oxides and halides in our tests, it missed measured formation enthalpies by 0.07 eV per atom and volumes by 1% on average. Its competing phases and elements may have used any of our builds. Put on one zero, their energies agreed within 0.13 meV per atom in nine of ten, but about one magnetic run in fifty ended in another state."}, "notes": ["A learned potential took the relaxation's first steps, and DFT finished it. No distortion of lower symmetry was looked for, except any that an order of spins or orbitals brings, so the crystal may be unstable against one.", "The values with spin–orbit coupling rest on a further run, with no atom moved. All the others leave it out. In our tests on four compounds of Pb, formation energies lay 0.12 eV per atom below measured enthalpies on average without the coupling, and 0.03 below with it.", "The hull is built from a list of measured and predicted phases of these elements, in the same method. Most of those were relaxed by a learned potential and then loosely by DFT, which in a few left the potential's cell as it was.", "In our tests the cohesive energies of 22 transition metals missed by 0.4 eV per atom on average, and a compound carries its elements' errors in proportion.", "Without spin–orbit coupling, which lowers free atoms of Tl, Pb, Bi and Po, the cohesive energy is too high.", "A label such as Bi1 counts that element's sites, in the structure's order.", "The formation energy is relative to rhombohedral Bi, bcc V and O₂ molecules.", "Our list of phases has no other structure of this formula, so none was compared.", "The relaxed crystal is itself among the listed phases, one from the Materials Project.", "With spin–orbit coupling a gap in r²SCAN is usually too narrow, so it needn't be nearer the real one than the gap without."], "caution": "Some of these results are doubtful; see the notes after them.", "values": {"formation_energy_eV_per_atom": -1.446, "energy_above_hull_meV_per_atom": 0, "cohesive_energy_eV_per_atom": 4.14, "band_gap_eV": 2.15, "density_g_per_cm3": 8.81, "volume_Å3_per_atom": 16.24, "magnetic_order": "none", "formation_energy_with_spin_orbit_eV_per_atom": -1.293, "band_gap_with_spin_orbit_eV": 1.86, "dimensions_of_bonding": 3, "is_polar": false, "nearest_neighbours_Å": {"V–O": 1.72, "Bi–O": 2.08}, "neighbours": {"Bi1, Bi2, Bi3 and Bi6": "5 O (3 at 2.08 to 2.20 and 2 at 2.61 to 2.77 Å) [1 more O at 3.05 to 3.09 Å]", "Bi4": "5 O (4 at 2.09 to 2.43 and 1 at 2.84 Å) [1 more O at 3.06 Å]", "Bi5": "6 O (5 at 2.19 to 2.47 and 1 at 2.84 Å) [1 more O at 3.09 Å]", "V1 and V2": "4 O at 1.72 Å [VO₄ tetrahedron]", "O1": "4 Bi at 2.41 Å", "O2, O4, O6 and O9": "3 Bi (2 at 2.08 to 2.18 and 1 at 2.61 to 2.64 Å, the nearest two 117 to 122° apart)", "O3 and O10": "1 V at 1.72 Å and 3 Bi at 2.74 to 2.84 Å", "O5 and O7": "3 Bi at 2.15 to 2.43 Å", "O8": "3 Bi (1 at 2.19, 1 at 2.20 and 1 at 2.30 Å)", "O11": "3 Bi (1 at 2.10, 1 at 2.19 and 1 at 2.47 Å, the nearest two 119° apart)"}, "shortest_distances_of_other_pairs_Å": {"Bi–Bi": 3.39, "Bi–V": 3.76}, "lowest_mixture_of_other_formulas": [{"formula": "Bi25VO40", "space_group": "C2", "share_of_atoms": 0.857, "formation_energy_eV_per_atom": -1.363, "structure_is_from": "the Materials Project"}, {"formula": "Bi4V2O11", "space_group": "P2_1/c", "share_of_atoms": 0.143, "formation_energy_eV_per_atom": -1.881, "structure_is_from": "the Materials Project"}], "energy_above_that_mixture_meV_per_atom": -9}, "structure": {"cell": {"a": 10.271, "b": 10.265, "c": 10.322}, "sites": [["Bi", "4u", 0.0288, 0.3191, 0.8233], ["Bi", "4u", 0.1763, 0.0274, 0.6769], ["Bi", "4u", 0.1788, 0.3234, 0.4719], ["Bi", "4u", 0.3217, 0.4812, 0.1696], ["Bi", "4u", 0.3359, 0.1663, 0.9817], ["Bi", "4u", 0.4745, 0.1791, 0.3214], ["V", "1a", 0, 0, 0], ["V", "1h", 0.5, 0.5, 0.5], ["O", "1b", 0.5, 0, 0], ["O", "4u", 0.0079, 0.2563, 0.3662], ["O", "4u", 0.0951, 0.0959, 0.0983], ["O", "4u", 0.1333, 0.4917, 0.7586], ["O", "4u", 0.2032, 0.2, 0.796], ["O", "4u", 0.2443, 0.1344, 0.5073], ["O", "4u", 0.2632, 0.3692, 0.0038], ["O", "4u", 0.2993, 0.2998, 0.2986], ["O", "4u", 0.3655, 0.0082, 0.2609], ["O", "4u", 0.4033, 0.402, 0.5946], ["O", "4u", 0.4962, 0.2479, 0.8679]], "relaxed_in": "r²SCAN", "before_relaxation": {"source": "a calculated one from the Materials Project", "space_group": "P222", "cell": {"a": 10.352, "b": 10.355, "c": 10.444}, "sites": [["Bi", "4u", 0.026, 0.3194, 0.8215], ["Bi", "4u", 0.1764, 0.0247, 0.6774], ["Bi", "4u", 0.1793, 0.3224, 0.4754], ["Bi", "4u", 0.3199, 0.4802, 0.1698], ["Bi", "4u", 0.3354, 0.1672, 0.9816], ["Bi", "4u", 0.4771, 0.1795, 0.3203], ["V", "1a", 0, 0, 0], ["V", "1h", 0.5, 0.5, 0.5], ["O", "1b", 0.5, 0, 0], ["O", "4u", 0.0071, 0.2532, 0.3687], ["O", "4u", 0.0966, 0.0967, 0.0991], ["O", "4u", 0.1315, 0.4924, 0.7535], ["O", "4u", 0.2012, 0.1975, 0.7986], ["O", "4u", 0.2471, 0.1322, 0.5076], ["O", "4u", 0.2566, 0.3691, 0.0039], ["O", "4u", 0.3003, 0.3011, 0.3007], ["O", "4u", 0.3672, 0.0074, 0.2584], ["O", "4u", 0.4021, 0.4009, 0.5954], ["O", "4u", 0.4961, 0.2536, 0.8687]]}}, "notes_on_the_results": {"notes": ["Through their 5 O, Bi1 to Bi4 and Bi6 each share an edge with 1 Bi, and corners with 8 Bi (Bi–O–Bi 102 to 122°) and 1 V. Through its 6 O, Bi5 shares a face with 1 Bi, and corners with 10 Bi (Bi–O–Bi 91 to 171°) and 1 V. Through its 4 O, each V shares corners with 12 Bi.", "No moments survive from a start with parallel spins.", "Whether the band gap is direct is left open, since the calculated cell is nearly 2 copies of a smaller one, whose bands it folds together.", "Its band edges weren't searched for again with spin–orbit coupling, so its gap with that may be too wide.", "Without spin–orbit coupling, a wide gap in r²SCAN of an oxide of Bi is typically within about 10% of the measured edge of absorption."]}, "run_times": {"relaxation_and_ground_state": ["The learned potential PET-OMat, first guess at the structure, which DFT may not use (67 atoms): 13 s on 4 vCPUs (AMD EPYC).", "r²SCAN single point (67 atoms, 3×3×3 k-mesh, spin-polarised): 58 s on 16 vCPUs (AMD EPYC).", "r²SCAN single point (67 atoms, 8 k-points): 48 s on 4 vCPUs (Intel Xeon 6975P-C).", "r²SCAN relaxation, 2 runs (67 atoms): 4 s (36 k-points, 2 steps) and 6 s (3×3×3 k-mesh, 7 steps) on one H100 GPU.", "r²SCAN single point with band energies (67 atoms, 3×3×3 k-mesh, bands at 47 k-points): 1.9 min on 16 vCPUs (AMD EPYC).", "r²SCAN single point with band energies (67 atoms, 3×3×3 k-mesh, bands at 25 k-points): 5 s on one H100 GPU.", "r²SCAN+SOC single point with band energies (67 atoms, 8 k-points, bands at 15 k-points): 3.9 min on 16 vCPUs (AMD EPYC).", "Together these used 1.9 vCPU-hours and 16 s of an H100."]}}